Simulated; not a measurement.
{"formula": "InGaN2", "space_group": "Pmc2_1", "property": "core-level binding energy in X-ray photoemission", "of": {"line": "N 1s"}, "method": {"name": "HSE06 without the valence electrons' spin–orbit coupling, with a core electron taken out of one atom in a supercell of 64 atoms, and the valence electrons relaxed (ΔSCF)", "program": "dft", "known_error": "In our tests without moments, this calculation in HSE06 missed 25 measured lines of B to Ti by 0.45 eV on average, mostly on the low side."}, "notes": ["The hole leaves the supercell charged. The DFT code adds 0.33 eV for its periodic images, with the electrons' permittivity of 6.7 to 6.8 that it gives in r²SCAN.", "Counted from the valence band's top, an energy tells as much of that top as of the atom's charge, and a spectrum that is counted from the Fermi level would lie higher.", "The sites of N are numbered as the structure lists them, and a value without a site is the mean over its atoms.", "The energies are the calculation's own, with no measured line to set their scale. In the supercell, the DFT code's search for a lower state of the electrons was off. Satellites, vibrations and surfaces are left out."], "values": {"binding_energy_from_the_valence_band_top_eV": 394.56, "binding_energy_from_the_valence_band_top_by_site_eV": {"N1": 394.63, "N2": 394.49}, "counted_from": "the valence band's top"}, "structure": {"cell": {"a": 3.344, "b": 5.855, "c": 5.452}, "sites": [["In", "2a", 0, 0.1736, 0], ["Ga", "2b", 0.5, 0.3394, 0.499], ["N", "2a", 0, 0.1838, 0.6014], ["N", "2b", 0.5, 0.3573, 0.1423]], "relaxed_in": "r²SCAN", "starting_structure": "an ordered model of a disordered alloy, made by putting other elements into a structure from the Materials Project or the Crystallography Open Database and relaxing it with the learned potential PET-OMat"}, "ground_state": {"method": "r²SCAN", "program": "dft", "energy_above_hull_meV_per_atom": 33, "magnetic_order": "none"}, "notes_on_the_results": {"notes": ["The same calculation in plain r²SCAN gives a mean of 395.52 eV. Part of that difference is the core's own, and alike in all of the element's crystals.", "The remaining notes are on the crystal's structure and ground state.", "At its size, the gap in r²SCAN is typically 20 to 40% too narrow, by our tests, and can be under half the real one."]}, "run_times": {"this_property": ["HSE06 single point (8 atoms, 64 k-points): 16 s on 16 vCPUs (AMD EPYC).", "r²SCAN DFPT permittivity and Born charges with their ground state (8 atoms, 320 k-points, further k-points of its own for the field's response): 20 s on 16 vCPUs (AMD EPYC).", "pydefect, image-charge correction: 2 s on 4 vCPUs (AMD EPYC).", "HSE06 ΔSCF core-level binding energy from a ground state and a spin-polarised core-hole run, 2 runs (64 atoms, 2×2×2 k-mesh): 21 to 22 min each on 32 vCPUs (AMD EPYC).", "r²SCAN single point (8 atoms, 64 k-points): 7 s on 4 vCPUs (AMD EPYC).", "r²SCAN ΔSCF core-level binding energy from a ground state and a spin-polarised core-hole run, 2 runs (64 atoms, 2×2×2 k-mesh): 82 to 88 s each on 16 vCPUs (AMD EPYC).", "Together these used 24 vCPU-hours."]}}